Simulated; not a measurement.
{"formula": "MgO", "space_group": "Ibam", "property": "band gap", "method": {"name": "HSE06, without phonons or spin–orbit coupling, but for the values that name the coupling", "program": "dft", "known_error": "In our tests on four oxides of alkali or alkaline-earth metals to which it gave over 4 eV, HSE06 was 1.0 to 1.7 eV narrower than the measured band gap."}, "notes": ["In hindsight, the tests on four oxides probably overstate HSE06's error by about a fifth, since for Li₂O and CaO they set its indirect gap against a measured one that is probably direct. With its direct gaps for those two, HSE06 is about 0.8 to 1.35 eV too narrow."], "structure": {"cell": {"a": 6.083, "b": 21.391, "c": 4.168}, "sites": [["Mg", "8j", 0.165, 0.1282, 0], ["Mg", "8j", 0.1657, 0.2906, 0], ["Mg", "8j", 0.1671, 0.4524, 0], ["O", "8j", 0.1656, 0.8717, 0], ["O", "8j", 0.1658, 0.7094, 0], ["O", "8j", 0.1713, 0.5475, 0]], "relaxed_in": "r²SCAN", "starting_structure": "a calculated one from the Alexandria database"}, "values": {"band_gap_eV": 4.82, "gap_type": "direct", "valence_top_at": "Γ", "conduction_bottom_at": "Γ", "least_direct_gap_eV": 4.82, "band_gap_with_spin_orbit_eV": 4.82}, "measured": ["Measured on MgO (Fm-3m): band gap 7.7 eV (direct, optical).", "Measured on MgO (rock salt, Fm-3m): band gap 7.83 eV.", "Measured on MgO (Fm-3m): band gap 7.6 eV.", "Measured on MgO (cubic, Fm-3m): band gap 7.5 eV.", "Measured on MgO (Fm-3m): band gap 7.77 eV (reflectance).", "Measured on MgO (Fm-3m): band gap 8.0 eV (probably optical gap)."], "ground_state": {"method": "r²SCAN", "program": "dft", "energy_above_hull_meV_per_atom": 91, "band_gap_eV": 3.84, "magnetic_order": "none"}, "notes_on_the_results": {"notes": ["Spin–orbit coupling doesn't change the gap in r²SCAN on this structure, and so is taken not to change HSE06's.", "The remaining notes are on the crystal's structure and ground state.", "The crystal lies 91 meV per atom above another structure of this formula, a measured one (COD 9006768) in space group Fm-3m."]}, "run_times": {"this_property": ["HSE06 single point with band energies (24 atoms, 25 k-points, bands at 4 k-points): 20 s on 16 vCPUs (Intel Xeon).", "r²SCAN+SOC single point with band energies (24 atoms, 36 k-points, with a search for the band edges over many further k-points): 14 s on 16 vCPUs (AMD EPYC).", "Together these used 9.1 vCPU-minutes.", "Of these, the runs added for a study of the band edges with spin–orbit coupling (methods run: r²SCAN+SOC) used 3.7 vCPU-minutes.", "A calculation may also rest on runs that weren't added for it."]}}